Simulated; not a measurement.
{"formula": "MgInGaSe4", "space_group": "I-4", "property": "lattice thermal conductivity", "of": {"temperature_K": 300}, "method": {"name": "the phonons' Boltzmann equation with three-phonon, four-phonon and isotope scattering, and wave-like tunnelling between branches, on forces from r²SCAN+rVV10", "program": "The DFT code, phono3py 4.13 and FourPhonon 1.3, with our own scripts for the force constants", "known_error": "In our test of r²SCAN near 300 K on 44 crystals that are bonded in three dimensions, it lay typically 13% above single crystals' measured values and 50% above polycrystals', and one in ten was off by a factor of 2."}, "notes": ["In and Ga are ordered here on sites with like surroundings, over which a real sample may mix them at random. The conductivity is the ordered model's. Scattering by disorder is left out, so the disordered alloy's may be several times lower, above all where it mixes unlike masses.", "The conductivity is a mean over directions, for the perfect lattice as it is at 0 K, whether or not that survives to this temperature.", "The force constants were fitted to the forces in 206 randomly displaced supercells, with Born charges found by perturbation theory with r²SCAN.", "The strongest bonds set the cubic forces' share, which says little of a loosely held atom.", "The carriers' medians are weighted by the heat that each mode carries, and that of the free path needn't be the product of the other two. These medians follow whichever modes still carry the heat, so more scattering can raise them.", "Branches are counted from the lowest at each wavevector.", "The phonons' mesh has 1,694 wavevectors, and a listed mode's share of the heat is that of all its equivalent wavevectors together. The modes nearest Γ also stand for the longer waves that the mesh misses, so their shares, and those of the lowest frequencies, depend on the mesh.", "Tunnelling between branches is in the conductivity, and is left out of the shares of the heat and of the medians.", "The grains' walls are taken to scatter every phonon. The values by axis within one grain include tunnelling.", "Wavevectors q are in the reciprocal axes of the conventional cell.", "The remaining notes are on the crystal's structure and ground state.", "The gap in r²SCAN+rVV10 is typically 20 to 30% too narrow, by our tests."], "structure": {"cell": {"a": 5.873, "c": 10.936}, "sites": [["Mg", "2a", 0, 0, 0], ["In", "2b", 0, 0, 0.5], ["Ga", "2c", 0, 0.5, 0.25], ["Se", "8g", 0.2461, 0.2509, 0.8594]], "relaxed_in": "r²SCAN+rVV10", "starting_structure": "a calculated one from the Alexandria database"}, "values": {"conductivity_W_per_m_K": 5.1, "conductivity_by_axis_W_per_m_K": {"a": 4.3, "b": 4.3, "c": 6.7}, "isotopically_pure_conductivity_W_per_m_K": 5.2, "conductivity_in_100_nm_grains_W_per_m_K": 2.7, "conductivity_by_axis_within_one_100_nm_grain_W_per_m_K": {"a": 2.3, "b": 2.3, "c": 3.5}, "frequency_below_which_heat_is_carried_in_100_nm_grains_cm-1": {"50%": 41, "90%": 87}, "percent_of_heat_by_the_lowest_three_branches_in_100_nm_grains": 81, "lattice_thermal_diffusivity_mm2_per_s": 3.5, "isochoric_heat_capacity_MJ_per_m3_K": 1.45, "heat_carriers": {"median_free_path_nm": 80, "median_speed_km_per_s": 1.9, "median_lifetime_ps": 36, "percent_of_heat_capacity_that_carries_half_the_heat": 1.1}, "frequency_below_which_heat_is_carried_cm-1": {"50%": 33, "90%": 64}, "percent_of_heat_by_frequency_cm-1": {"0 to 10": 5, "10 to 20": 21, "20 to 30": 18, "30 to 40": 20, "40 to 50": 17, "50 to 60": 7, "60 to 70": 2, "70 to 80": 2, "80 to 90": 2, "over 90": 5}, "percent_of_heat_by_branch": {"1": 36, "2": 30, "3": 23, "4": 2, "5": 1, "6": 2, "7 to 21": 6}, "modes_that_carry_the_most_heat": [{"branch": 3, "at": "q = (1/11, 0, 1/7)", "equivalent_wavevectors": 8, "frequency_cm-1": 25, "speed_km_per_s": 3.6, "lifetime_ps": 69, "percent_of_heat": 2.9}, {"branch": 1, "at": "q = (1/11, 0, 0)", "equivalent_wavevectors": 4, "frequency_cm-1": 10, "speed_km_per_s": 1.9, "lifetime_ps": 380, "percent_of_heat": 2.9}, {"branch": 3, "at": "q = (1/11, 0, 0)", "equivalent_wavevectors": 4, "frequency_cm-1": 17, "speed_km_per_s": 3.2, "lifetime_ps": 140, "percent_of_heat": 2.8}, {"branch": 2, "at": "q = (1/11, 0, 1/7)", "equivalent_wavevectors": 8, "frequency_cm-1": 16, "speed_km_per_s": 2.4, "lifetime_ps": 140, "percent_of_heat": 2.5}, {"branch": 2, "at": "q = (1/11, 0, 0)", "equivalent_wavevectors": 4, "frequency_cm-1": 12, "speed_km_per_s": 2.4, "lifetime_ps": 210, "percent_of_heat": 2.4}, {"branch": 1, "at": "q = (1/11, 1/11, 1/7)", "equivalent_wavevectors": 8, "frequency_cm-1": 14, "speed_km_per_s": 2.0, "lifetime_ps": 150, "percent_of_heat": 1.8}, {"branch": 3, "at": "q = (0, 0, 1/7)", "equivalent_wavevectors": 2, "frequency_cm-1": 15, "speed_km_per_s": 3.3, "lifetime_ps": 200, "percent_of_heat": 1.8}, {"branch": 1, "at": "q = (1/11, 0, 1/7)", "equivalent_wavevectors": 8, "frequency_cm-1": 9, "speed_km_per_s": 1.5, "lifetime_ps": 240, "percent_of_heat": 1.8}], "heat_capacity_weighted_anharmonic_linewidth_percent_of_frequency": 0.97, "cubic_forces_at_classical_thermal_displacements_percent_of_harmonic": 19, "four_phonon_percent_of_heat_carrying_phonons_scattering": 9, "tunnelling_percent_of_conductivity": 1}, "ground_state": {"method": "r²SCAN+rVV10", "program": "dft", "energy_above_hull_meV_per_atom": 7, "magnetic_order": "none"}, "notes_on_the_results": {"notes": ["The conductivity would be 11% higher without four-phonon scattering, and 1% lower in the relaxation-time approximation.", "Our own correction for the longest sound waves, which phono3py's mesh samples poorly, gives 10% of the conductivity.", "By the fitted force constants, the lowest optical mode at Γ is 71 cm⁻¹, moving the atoms mostly perpendicular to c, with 65% of its kinetic energy on Se and 25% on In; and the lowest mode of the waves that double the cell, at q = (1/2, 1/2, 0), is 37 cm⁻¹, with 54% of its kinetic energy on Se, 25% on In and 16% on Ga. Under 40 cm⁻¹ the fit can be off by tens of cm⁻¹, and can hide a weak instability. A mode can be low because its atoms are heavy, so these shares needn't show which atom is held most loosely.", "A separate calculation of its harmonic spectrum, by frozen waves, found no imaginary mode at its own wavevectors."]}, "run_times": {"this_property": ["Drawing of randomly displaced supercells: 2 s on 4 vCPUs (AMD EPYC).", "r²SCAN+rVV10 single point, 154 runs: from 5 s (35 atoms, 6 k-points) to 19 s (28 atoms, 12 k-points) on 16 vCPUs, summing to 29 min.", "r²SCAN+rVV10 single point, 56 runs: from 14 s (21 atoms, 9 k-points) to 24 s (28 atoms, 2×2×2 k-mesh) on 4 vCPUs (AMD EPYC), summing to 17 min.", "r²SCAN DFPT permittivity and Born charges with their ground state (7 atoms, 75 k-points, further k-points of its own for the field's response): 22 s on 16 vCPUs (AMD EPYC).", "phono3py and FourPhonon, phonon Boltzmann transport with three-phonon scattering and randomly sampled four-phonon processes, after a fit of force constants to given forces (7 atoms, 1,694 three-phonon q-points): 4.0 min on 16 vCPUs (AMD EPYC).", "Together these used 10 vCPU-hours."]}}